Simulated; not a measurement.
{"formula": "Li4GdTcO6", "space_group": "C2", "property": "refractive index and optical absorption", "method": {"name": "r²SCAN by independent particles, moved to HSE06's gap, without excitons, local fields, phonons or spin–orbit coupling", "program": "dft", "known_error": "We have no test on magnets, and in our tests on 54 other crystals with direct gaps over 1.2 eV, it missed the refractive index measured below the gap by 3% on average."}, "notes": ["The onsets share the error of HSE06's gap. In our one test on a magnet of a 4d or 5d metal HSE06's gap was about 2 eV wider than the measured one, and in 44 magnetic insulators of 3d metals it missed by 0.7 eV on average.", "The remaining notes are on the crystal's structure and ground state.", "r²SCAN can choose the wrong magnetic order, or give one to a crystal that really has none."], "caution": "Some of these results are doubtful; see the notes after them.", "values": {"refractive_index_at_long_wavelengths": 2.11, "electronic_permittivity": 4.46, "refractive_index_at_589_nm": 2.3, "refractive_index_at_589_nm_by_polarisation": {"at 10° from a": 1.8, "nearly perpendicular to the ab plane": 2.1, "along b": 3.01}, "birefringence_at_long_wavelengths": 0.254, "birefringence_at_589_nm": 1.21, "abbe_number": null, "onset_of_direct_absorption_at_1_per_μm_eV": 1.92, "onset_above_band_gap_eV": 0.04, "onset_of_direct_absorption_at_10_per_μm_eV": 2.07, "direct_absorption_at_589_nm_per_μm": 14, "efficiency_of_an_ideal_solar_cell_0.5_μm_thick_by_direct_absorption_percent": 12.1}, "structure": {"cell": {"a": 5.31, "b": 9.728, "c": 5.158, "beta": 107.11}, "sites": [["Li", "2a", 0, 0, 0], ["Li", "2a", 0, 0.3367, 0], ["Li", "2a", 0, 0.5941, 0], ["Li", "2b", 0, 0.1159, 0.5], ["Gd", "2b", 0, 0.7986, 0.5], ["Tc", "2b", 0, 0.4666, 0.5], ["O", "4c", 0.2055, 0.327, 0.7367], ["O", "4c", 0.2437, 0.471, 0.2607], ["O", "4c", 0.2157, 0.6121, 0.7261]], "relaxed_in": "r²SCAN", "starting_structure": "a calculated one from the Open Quantum Materials Database"}, "ground_state": {"method": "r²SCAN", "program": "dft", "energy_above_hull_meV_per_atom": 71, "magnetic_order": "antiferromagnetic", "kind_of_order_is_decided_in_this_method": false}, "notes_on_the_results": {"notes": ["Every transition is moved up by 1.36 eV, which makes the least direct gap 1.92 eV, as in HSE06. The band gap in HSE06 is 1.88 eV, and without phonons nothing is absorbed between the two.", "The transition across r²SCAN's least direct gap is forbidden or nearly so: its Kane energy 2|p|²/m is under 0.01 eV. No transition at that point up to 3.0 eV higher has a mean Kane energy of 1 eV.", "Some polarisation reaches 1 per μm at 1.92 eV, and each has done so by 2.70 eV. But they don't all reach it at once until 3.35 eV.", "Up to 9 eV, the mean ε₂, smoothed by 0.1 eV, has peaks of 2.1 at 2.1 eV, 4.0 at 4.9 eV, 1.7 at 6.7 eV and 6.0 at 8.0 eV.", "Light of 589 nm lies above the direct gap, so the index there is the real part of a complex one, which we haven't tested and which can change fast with the wavelength. The mean index doesn't rise from 656 nm to 486, where it is 2.42 and 2.11, so it has no Abbe number.", "The mean indices, the absorption, its onsets and the efficiency are from n and k averaged over the three principal polarisations, whose permittivities are the eigenvalues of the complex tensor. The electronic permittivity is the mean of those eigenvalues in the static limit, and so needn't be the mean index squared. At 589 nm the three polarisations have indices of 1.80, 2.10 and 3.01, and coefficients 4πk/λ of 3.1, 0.66 and 38 per μm. The onsets that are given for single polarisations are for linear ones, which needn't be these. Where the polarisations differ much, a real film or powder can be far from their mean, depending on its grains' size and orientation.", "Sunlight (AM1.5G) offers 17.4 mA/cm² above the band gap of 1.88 eV, of which a film 500 nm thick on a mirror, with no reflection at its front, absorbs 8.4. With only the radiative loss of a perfect absorber with that gap, a film's efficiency would be 12.1%. That is as uncertain as the absorption near the edge.", "The shift exceeds the gap that it corrects, so the strength of the absorption near the edge is uncertain. Where that absorption is strong, the index is uncertain too, even at long wavelengths. In a magnet one shift for all transitions is crude, and those within an ion's own shell, which colour many such crystals, are missing. r²SCAN misplaces the f levels of Gd, so the transitions from or to them are unreliable.", "HSE06 can hold up moments and open a false gap in a compound of a 4d or 5d metal that is really a metal, as many ruthenates and molybdates are.", "The remaining notes are on the crystal's structure and ground state.", "The magnetic order is undecided, since the lowest states are too close to rank with confidence.", "The gap depends on the order: in r²SCAN and on the same k-points, another state, with a net moment of 5.0 μB per formula unit, has a gap that is 0.21 eV narrower.", "Without a U, the gap in r²SCAN of a compound with moments on an open d shell can be several times too narrow."]}, "run_times": {"this_property": ["HSE06 single point with band energies (24 atoms, 30 k-points, bands at 8 k-points, spin-polarised): 41 s on 16 vCPUs (AMD EPYC).", "r²SCAN single point with independent-particle optics (24 atoms, 144 k-points, 176 bands, k·p interpolation between the k-points, spin-polarised): 48 s on 16 vCPUs (AMD EPYC).", "r²SCAN single point with independent-particle optics (24 atoms, 144 k-points, 1 k-point for the optics, 64 empty bands, spin-polarised): 53 s on 16 vCPUs (AMD EPYC).", "Together these used 38 vCPU-minutes."]}}